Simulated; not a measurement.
{"formula": "CuV3(PO4)6", "space_group": "R3", "property": "electric field gradients and quadrupole couplings", "method": {"name": "r²SCAN", "program": "dft", "known_error": "In our tests on 74 crystals, none a known magnet or with a U, 83 quadrupole couplings lay typically 10% from the measured ones, but small ones can be far off, and in four salts with nearly degenerate d orbitals Fe's Mössbauer splittings were mostly 1.6 to 3 times too large."}, "notes": ["The gradients are for atoms at rest. Vzz is the tensor's principal value of largest size. A coupling is the size of eQVzz/h, for the isotope's tabulated quadrupole moment Q (Stone, IAEA, INDC(NDS)-0833, 2021). A site's number counts its element's sites in the structure's order.", "The gradients are those of the magnetic state, whose order, uneven filling of the orbitals or slight distortion can give a site a gradient or an asymmetry that the structure's symmetry forbids. Where it makes a site's atoms differ, the largest is given. An NQR line leaves out the hyperfine field of that order, which would split it.", "The remaining notes are on the crystal's structure and ground state.", "r²SCAN can choose the wrong magnetic order, or give one to a crystal that really has none."], "caution": "The crystal's structure or ground state is in some doubt; see the notes after the results.", "values": {"sites": {"Cu": {"Vzz_1e21_V_per_m2": -0.22, "asymmetry": 0.0, "Vzz_axis": "along c", "isotope": "63Cu", "quadrupole_coupling_size_MHz": 1.18, "highest_NQR_line_MHz": 0.589}, "V1": {"Vzz_1e21_V_per_m2": 0.158, "asymmetry": 0.0, "isotope": "51V", "quadrupole_coupling_size_MHz": 0.199, "highest_NQR_line_MHz": 0.043}, "V2": {"Vzz_1e21_V_per_m2": 0.46, "asymmetry": 0.0, "isotope": "51V", "quadrupole_coupling_size_MHz": 0.58, "highest_NQR_line_MHz": 0.124}, "V3": {"Vzz_1e21_V_per_m2": 1.11, "asymmetry": 0.0, "isotope": "51V", "quadrupole_coupling_size_MHz": 1.39, "highest_NQR_line_MHz": 0.298}, "P1": {"Vzz_1e21_V_per_m2": -2.52, "asymmetry": 0.63}, "P2": {"Vzz_1e21_V_per_m2": -3.43, "asymmetry": 0.44}, "O1": {"Vzz_1e21_V_per_m2": 9.82, "asymmetry": 0.12, "isotope": "17O", "quadrupole_coupling_size_MHz": 6.08, "highest_NQR_line_MHz": 1.82}, "O2": {"Vzz_1e21_V_per_m2": 9.54, "asymmetry": 0.13, "isotope": "17O", "quadrupole_coupling_size_MHz": 5.9, "highest_NQR_line_MHz": 1.76}, "O3": {"Vzz_1e21_V_per_m2": 9.3, "asymmetry": 0.14, "isotope": "17O", "quadrupole_coupling_size_MHz": 5.76, "highest_NQR_line_MHz": 1.72}, "O4": {"Vzz_1e21_V_per_m2": 9.78, "asymmetry": 0.5, "isotope": "17O", "quadrupole_coupling_size_MHz": 6.06, "highest_NQR_line_MHz": 1.74}, "O5": {"Vzz_1e21_V_per_m2": 9.12, "asymmetry": 0.08, "isotope": "17O", "quadrupole_coupling_size_MHz": 5.64, "highest_NQR_line_MHz": 1.69}, "O6": {"Vzz_1e21_V_per_m2": 9.86, "asymmetry": 0.19, "isotope": "17O", "quadrupole_coupling_size_MHz": 6.11, "highest_NQR_line_MHz": 1.82}, "O7": {"Vzz_1e21_V_per_m2": 10.1, "asymmetry": 0.16, "isotope": "17O", "quadrupole_coupling_size_MHz": 6.26, "highest_NQR_line_MHz": 1.87}, "O8": {"Vzz_1e21_V_per_m2": 9.77, "asymmetry": 0.44, "isotope": "17O", "quadrupole_coupling_size_MHz": 6.05, "highest_NQR_line_MHz": 1.75}}}, "structure": {"cell": {"a": 8.246, "c": 21.459}, "sites": [["Cu", "3a", 0, 0, 0.0019], ["V", "3a", 0, 0, 0.2203], ["V", "3a", 0, 0, 0.4972], ["V", "3a", 0, 0, 0.7148], ["P", "9b", 0.0046, 0.2812, 0.1063], ["P", "9b", 0.0014, 0.7203, 0.6083], ["O", "9b", -0.0107, 0.8127, 0.5477], ["O", "9b", 0.0686, 0.2131, 0.7608], ["O", "9b", -0.0048, 0.8175, 0.2684], ["O", "9b", 0.0812, 0.2224, 0.0527], ["O", "9b", 0.1428, 0.4922, 0.116], ["O", "9b", 0.1924, 0.7333, 0.3296], ["O", "9b", 0.1556, 0.4758, 0.834], ["O", "9b", 0.1952, 0.7503, 0.6149]], "relaxed_in": "r²SCAN", "starting_structure": "a calculated one from the Materials Project"}, "ground_state": {"method": "r²SCAN", "program": "dft", "energy_above_hull_meV_per_atom": 41, "magnetic_order": "antiferromagnetic"}, "notes_on_the_results": {"notes": ["By Löwdin's projections, Cu's d orbitals hold 8.87 electrons, and dxy + dx²−y² − (dxz + dyz)/2 − dz² is −0.01, with z along the axis of Vzz. These counts move charge from anions to cations, so they compare only between sites with like neighbours, and to about 0.03 electron. A positive imbalance makes Vzz more positive, but uneven p orbitals, which aren't counted, often outweigh it.", "The remaining notes are on the crystal's structure and ground state.", "Without a U, the gap in r²SCAN of a compound with moments on an open d shell can be several times too narrow."]}, "run_times": {"this_property": ["r²SCAN single point with electric field gradients (68 atoms, 49 k-points, spin-polarised): 39 s on 16 vCPUs (AMD EPYC).", "r²SCAN single point (68 atoms, 49 k-points, spin-polarised): 85 s on 16 vCPUs (AMD EPYC).", "Together these used 33 vCPU-minutes."]}}